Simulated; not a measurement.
{"material": "amorphous Sc₀.₉Si₀.₁O₁.₅₅ on 4H-SiC", "family": "amorphous insulators on GaN and silicon carbide", "design": {"channel": "4H-SiC", "host": "Sc", "guest": "Si", "share": 0.1, "nitrogen": 0}, "what": "one cell of amorphous Sc₀.₉Si₀.₁O₁.₅₅", "formula": "Sc38O65Si4", "method": "Quenched from the melt with the learned potential PET-MAD, which also gave the vibrations, and relaxed with its cell in r²SCAN (our DFT code). The gap with vibrations is from one snapshot, so its difference from the gap at rest is noisy. A gap is at Γ. It passes over one filled level for every 20 anions, and up to as many empty ones that are spread over fewer than ten atoms. The number of empty levels that are passed over is 1 in r²SCAN, 1 in HSE06, and in dielectric-dependent PBE0 1 at rest and 3 in the snapshot. So those four gaps may not all end on the same level. With 1 empty level passed over in each, and the same filled ones, the gaps would be 4.25, 5.44, 6.18 and 5.81 eV. Our DFT code is version 0.2.0, and VASP is version 6.6.1, in our patched build r10. PET-MAD gives forces in two ways, as the gradient of its energy and by a quicker direct prediction, which needn't agree with it. This cell was quenched with the gradient, and the glasses in the method's own check against measurements with the direct forces. The optical permittivity is from r²SCAN in VASP.", "check_against_measurements": {"summary": "Barriers for holes were compared with 18 photoemission values from three groups, mostly of simple oxides on GaN. A change of insulator within one group's values was 0.63 eV off, against 1.03 eV for predicting no change, but among the metal oxides alone it was hardly better than predicting no change. Barriers for electrons failed the same check (1.6 eV off, no better than no change), and oxynitrides, the interface's own dipole and the other properties are unchecked.", "properties": {"barrier for holes": {"bar": "missed, with an error in a change of 0.63 eV, where 0.5 was allowed and predicting no change gives 1.03", "least_change_taken_as_resolved": "0.65 eV"}}, "failed": {"barrier for electrons": "an error in a change of 1.63 eV, against a bar of 0.50 and 1.60 for predicting no change"}}, "known_limit": "Against 12 measured cases on GaN and SiC, ten of this method's conduction edges were within about 0.8 eV, as often high as low. MgO's was about 3 eV too low, and that of an oxide of Al and Ti 1.5 eV too high. So a change in the barrier for electrons between insulators was no better than predicting none.", "caveats": ["By our own rule, a cell is partly crystallised if its cations' strongest Bragg peak is over half a perfect crystal's. Glassy ones have 0.15 to 0.4 of it, and some lie between.", "The hybrid's gaps of these glasses can miss those of real films by about 2 eV either way. Silica's is 9.9 eV against a measured 8.9 (Afanas'ev and Stesmans, 2000), and MgO's barriers on GaN are 2.3 eV for holes and 0.1 for electrons, against a measured 1.2 and 2.8 (Supardan and colleagues, 2019)."], "quench_ps": 14.4, "partly_crystallised": false, "density_g_cm3": 3.62, "optical_permittivity_zz": 4.044, "gap_ev": {"r2scan": 4.246, "hse06": 5.445, "dielectric_dependent_pbe0": 6.18, "dielectric_dependent_pbe0_with_vibrations": 6.03}, "cations": {"Sc": {"anions_around": 6.0, "median_bond_angstrom": 2.116}, "Si": {"anions_around": 4.0, "median_bond_angstrom": 1.639}}, "largest_force_left_ev_angstrom": 0.05, "structure_from_learned_potential": {"lattice_angstrom": [[10.964, 0.0, 0.0], [0.0, 10.964, 0.0], [0.0, 0.0, 10.964]], "sites_fractional": [["O", 0.9765, 0.0619, 0.583], ["O", 0.942, 0.5495, 0.2521], ["O", 0.799, 0.9421, 0.469], ["O", 0.4011, 0.7236, 0.3752], ["O", 0.7784, 0.7117, 0.4017], ["O", 0.7754, 0.4252, 0.8086], ["Sc", 0.6935, 0.5995, 0.5127], ["Sc", 0.2403, 0.7374, 0.1166], ["Sc", 0.9551, 0.6373, 0.4121], ["O", 0.343, 0.0959, 0.6669], ["Sc", 0.9889, 0.3767, 0.1973], ["O", 0.8069, 0.018, 0.2315], ["O", 0.474, 0.8754, 0.8236], ["Sc", 0.9452, 0.9241, 0.1361], ["Sc", 0.147, 0.7114, 0.6299], ["O", 0.8332, 0.2871, 0.597], ["Sc", 0.9106, 0.8841, 0.6017], ["Si", 0.3833, 0.2185, 0.5859], ["O", 0.8924, 0.9929, 0.9755], ["O", 0.5577, 0.9674, 0.3932], ["Sc", 0.0144, 0.1217, 0.9511], ["Sc", 0.1637, 0.042, 0.6048], ["Sc", 0.4974, 0.3767, 0.402], ["O", 0.6847, 0.2542, 0.0432], ["O", 0.1978, 0.6405, 0.9517], ["O", 0.262, 0.1438, 0.2267], ["Sc", 0.52, 0.1694, 0.0214], ["O", 0.3281, 0.0904, 0.0018], ["O", 0.6509, 0.7385, 0.9152], ["O", 0.7393, 0.174, 0.402], ["Sc", 0.8927, 0.545, 0.6981], ["O", 0.8697, 0.5099, 0.5086], ["O", 0.1424, 0.813, 0.8034], ["O", 0.5649, 0.7661, 0.1953], ["Sc", 0.9082, 0.075, 0.3867], ["O", 0.8842, 0.1993, 0.8402], ["Sc", 0.8163, 0.3464, 0.4234], ["O", 0.53, 0.2209, 0.5665], ["O", 0.0352, 0.9706, 0.3058], ["Sc", 0.1848, 0.4243, 0.5992], ["O", 0.9914, 0.4682, 0.0224], ["O", 0.6748, 0.128, 0.7138], ["O", 0.5596, 0.9379, 0.6253], ["Sc", 0.6442, 0.5544, 0.8738], ["Sc", 0.4155, 0.4219, 0.8496], ["Sc", 0.5116, 0.048, 0.7663], ["Sc", 0.6693, 0.3165, 0.6768], ["O", 0.4521, 0.6165, 0.8179], ["O", 0.3273, 0.323, 0.6762], ["O", 0.1122, 0.8744, 0.5408], ["Sc", 0.1807, 0.882, 0.3584], ["O", 0.5397, 0.0603, 0.167], ["Sc", 0.9783, 0.2283, 0.6783], ["Sc", 0.7733, 0.0432, 0.8492], ["O", 0.7896, 0.8985, 0.7357], ["O", 0.9818, 0.2479, 0.3466], ["O", 0.5425, 0.4454, 0.7169], ["O", 0.5517, 0.701, 0.5707], ["O", 0.1107, 0.0188, 0.0692], ["O", 0.7502, 0.52, 0.037], ["O", 0.7845, 0.3542, 0.236], ["O", 0.2359, 0.5532, 0.7191], ["Sc", 0.6335, 0.7914, 0.7338], ["Sc", 0.5451, 0.8535, 0.0084], ["O", 0.3284, 0.7586, 0.6324], ["O", 0.6077, 0.0266, 0.9329], ["O", 0.1196, 0.1206, 0.7848], ["O", 0.1659, 0.4043, 0.286], ["Sc", 0.6272, 0.427, 0.1445], ["O", 0.3535, 0.6109, 0.1863], ["Sc", 0.1712, 0.242, 0.3598], ["Sc", 0.2802, 0.1914, 0.8415], ["O", 0.9626, 0.2443, 0.0702], ["O", 0.5261, 0.4439, 0.9878], ["Sc", 0.2441, 0.5638, 0.3464], ["O", 0.8315, 0.7848, 0.1714], ["O", 0.5357, 0.2846, 0.2498], ["O", 0.0341, 0.7706, 0.0384], ["Si", 0.4752, 0.6654, 0.2586], ["Sc", 0.1165, 0.4769, 0.8843], ["O", 0.5526, 0.5395, 0.2908], ["O", 0.1464, 0.7154, 0.2884], ["Sc", 0.3379, 0.7542, 0.8374], ["O", 0.3573, 0.4819, 0.4799], ["Sc", 0.4271, 0.0753, 0.3149], ["O", 0.7315, 0.6318, 0.6988], ["O", 0.31, 0.9814, 0.4465], ["O", 0.1395, 0.2343, 0.5478], ["O", 0.3533, 0.2289, 0.4376], ["O", 0.4643, 0.2206, 0.85], ["Sc", 0.7004, 0.1725, 0.2189], ["Sc", 0.8363, 0.3459, 0.9676], ["Sc", 0.8905, 0.6262, 0.0971], ["Sc", 0.6618, 0.0565, 0.5285], ["O", 0.9877, 0.6307, 0.841], ["Sc", 0.443, 0.8514, 0.5078], ["O", 0.0387, 0.4068, 0.7229], ["Si", 0.2462, 0.0422, 0.1181], ["O", 0.1275, 0.5739, 0.4935], ["O", 0.2832, 0.9178, 0.1947], ["O", 0.2461, 0.3529, 0.9126], ["Si", 0.0798, 0.7261, 0.9049], ["Sc", 0.7159, 0.8535, 0.2999], ["O", 0.9593, 0.7068, 0.6037], ["Sc", 0.4208, 0.5863, 0.633], ["O", 0.6501, 0.4184, 0.4902], ["O", 0.373, 0.7967, 0.0125]]}, "structure_after_r2scan": {"lattice_angstrom": [[11.074, 0.024, 0.174], [0.024, 10.9, -0.099], [0.174, -0.099, 10.874]], "sites_fractional": [["O", 0.9806, 0.062, 0.5754], ["O", 0.9399, 0.5458, 0.2527], ["O", 0.796, 0.9477, 0.4691], ["O", 0.3991, 0.7224, 0.3797], ["O", 0.7853, 0.7149, 0.4074], ["O", 0.7763, 0.4257, 0.8055], ["Sc", 0.6966, 0.6009, 0.5148], ["Sc", 0.2408, 0.7322, 0.1196], ["Sc", 0.9605, 0.6364, 0.4127], ["O", 0.3469, 0.0954, 0.6659], ["Sc", 0.9942, 0.3752, 0.192], ["O", 0.8054, 0.0177, 0.2307], ["O", 0.473, 0.8783, 0.8269], ["Sc", 0.9425, 0.9235, 0.1342], ["Sc", 0.1449, 0.7107, 0.6367], ["O", 0.8364, 0.2847, 0.59], ["Sc", 0.909, 0.8866, 0.5976], ["Si", 0.3858, 0.2174, 0.5839], ["O", 0.8907, 0.9898, 0.9716], ["O", 0.5546, 0.9679, 0.3929], ["Sc", 0.0138, 0.1154, 0.9445], ["Sc", 0.1674, 0.0417, 0.6032], ["Sc", 0.5017, 0.372, 0.4015], ["O", 0.688, 0.251, 0.0364], ["O", 0.1969, 0.6403, 0.9537], ["O", 0.2603, 0.143, 0.2251], ["Sc", 0.5177, 0.1752, 0.0274], ["O", 0.3257, 0.0867, 0.9984], ["O", 0.6446, 0.7419, 0.9174], ["O", 0.7376, 0.1785, 0.398], ["Sc", 0.8936, 0.5472, 0.6982], ["O", 0.8709, 0.5103, 0.51], ["O", 0.1459, 0.8173, 0.8115], ["O", 0.5644, 0.7667, 0.1986], ["Sc", 0.9074, 0.0778, 0.3871], ["O", 0.8867, 0.1981, 0.8365], ["Sc", 0.8184, 0.3495, 0.4183], ["O", 0.5314, 0.2244, 0.5627], ["O", 0.0292, 0.9628, 0.3075], ["Sc", 0.1882, 0.4229, 0.6], ["O", 0.9894, 0.4679, 0.0191], ["O", 0.6731, 0.1327, 0.7133], ["O", 0.5603, 0.9388, 0.6258], ["Sc", 0.6432, 0.5571, 0.8747], ["Sc", 0.4172, 0.4216, 0.8553], ["Sc", 0.5115, 0.0508, 0.77], ["Sc", 0.6722, 0.319, 0.6743], ["O", 0.4466, 0.6155, 0.8215], ["O", 0.329, 0.3232, 0.6768], ["O", 0.1127, 0.8712, 0.5455], ["Sc", 0.1752, 0.8788, 0.3614], ["O", 0.5309, 0.0489, 0.1591], ["Sc", 0.9785, 0.2299, 0.6728], ["Sc", 0.7706, 0.0488, 0.8508], ["O", 0.7877, 0.9026, 0.7348], ["O", 0.9848, 0.2491, 0.3434], ["O", 0.5445, 0.4461, 0.7187], ["O", 0.5515, 0.7007, 0.5728], ["O", 0.1083, 0.0186, 0.0678], ["O", 0.7503, 0.5219, 0.0348], ["O", 0.787, 0.3513, 0.229], ["O", 0.2337, 0.553, 0.7211], ["Sc", 0.6341, 0.7949, 0.7364], ["Sc", 0.539, 0.8626, 0.0151], ["O", 0.3273, 0.7577, 0.6366], ["O", 0.6054, 0.0302, 0.9317], ["O", 0.1222, 0.121, 0.7804], ["O", 0.168, 0.4059, 0.2828], ["Sc", 0.6294, 0.4284, 0.1428], ["O", 0.3573, 0.6099, 0.1872], ["Sc", 0.1719, 0.2447, 0.3581], ["Sc", 0.2797, 0.1918, 0.8425], ["O", 0.9636, 0.2429, 0.0642], ["O", 0.5285, 0.4424, 0.9904], ["Sc", 0.2481, 0.5608, 0.3493], ["O", 0.8292, 0.7835, 0.1725], ["O", 0.539, 0.282, 0.2407], ["O", 0.0325, 0.7682, 0.0455], ["Si", 0.4754, 0.665, 0.2603], ["Sc", 0.1179, 0.4776, 0.8802], ["O", 0.5527, 0.5388, 0.291], ["O", 0.1451, 0.7091, 0.2943], ["Sc", 0.3379, 0.7595, 0.8406], ["O", 0.3594, 0.4781, 0.4801], ["Sc", 0.4205, 0.0636, 0.3122], ["O", 0.7309, 0.6335, 0.701], ["O", 0.3047, 0.9791, 0.4488], ["O", 0.1423, 0.2357, 0.5464], ["O", 0.3569, 0.2246, 0.4352], ["O", 0.4613, 0.2236, 0.8553], ["Sc", 0.7055, 0.174, 0.2144], ["Sc", 0.8385, 0.3451, 0.9644], ["Sc", 0.8896, 0.6241, 0.0982], ["Sc", 0.6569, 0.0607, 0.5257], ["O", 0.9928, 0.6344, 0.8393], ["Sc", 0.4415, 0.8507, 0.514], ["O", 0.0382, 0.4075, 0.7218], ["Si", 0.2421, 0.0398, 0.1158], ["O", 0.1294, 0.5709, 0.4982], ["O", 0.2757, 0.9173, 0.1963], ["O", 0.2452, 0.3555, 0.914], ["Si", 0.0816, 0.7274, 0.9095], ["Sc", 0.7169, 0.8533, 0.3039], ["O", 0.9594, 0.7081, 0.6047], ["Sc", 0.4211, 0.5848, 0.6358], ["O", 0.6522, 0.4199, 0.4869], ["O", 0.3712, 0.7977, 0.0175]]}, "run_times": ["r²SCAN and HSE06 on the channel's crystal in our DFT code (8 atoms): 8 s on 16 vCPUs (Intel Xeon).", "melt and quench of the insulator on the channel with PET-MAD, 10 runs (282 atoms): 779 to 1,860 s each on 16 vCPUs (AMD EPYC, Intel Xeon).", "r²SCAN relaxation of the stack in our DFT code, 10 runs (378 atoms): 153 to 546 s each on 16 vCPUs (AMD EPYC, Intel Xeon).", "melt, quench and vibrations of the glass with PET-MAD, on its energy's gradient, 6 runs (107 atoms): 3,267 to 3,553 s each on 4 vCPUs (AMD EPYC).", "r²SCAN relaxation of the glass in our DFT code, 6 runs (107 atoms): 120 to 359 s each on 16 vCPUs (AMD EPYC, Intel Xeon).", "levels of the glass in our DFT code, once with HSE06 and twice with dielectric-dependent PBE0, 6 runs (107 atoms): 250 to 1,252 s each on 16 vCPUs (AMD EPYC, Intel Xeon)."]}